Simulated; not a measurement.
{"formula": "SrTiO3", "space_group": "R-3c", "property": "surface energy and band edges", "of": {"face": "(1 0 -1 4)", "termination": "O, with SrTiO at 1.33 Å beneath it as cut"}, "method": {"name": "r²SCAN on a slab, with HSE06 for the band edges that are marked so", "program": "dft", "known_error": "In our tests on ten faces, ionisation energies were on average 0.4 eV off in HSE06 and 0.8 in r²SCAN, and up to 1.1 and 1.7 too low (MgO), and seven faces' affinities 0.3 and 0.4 eV off on average, and up to 0.9 and 1.2; the surface energy is untested."}, "notes": ["The cut parts a slightly buckled plane of atoms, and a face that ends in the whole plane can have very different values.", "The cut breaks 27.8 Sr–O (2.76 to 2.87 Å) and 9.3 Ti–O (1.96 Å) bonds per nm², for the two new faces together.", "The slab is bare and stoichiometric. A learned potential (PET-OMat) chose its cut and starting positions, from which r²SCAN relaxed it, with its middle held. A reconstruction may have been missed.", "The remaining notes are on the crystal's structure and ground state.", "The gap in r²SCAN is typically 20 to 30% too narrow, by our tests."], "caution": "Some of these results are doubtful; see the notes after them.", "structure": {"cell": {"a": 5.526, "c": 13.518}, "sites": [["Sr", "6a", 0, 0, 0.25], ["Ti", "6b", 0, 0, 0], ["O", "18e", 0.4815, 0, 0.25]], "relaxed_in": "r²SCAN", "starting_structure": "a calculated one from the Open Quantum Materials Database", "slab": {"atoms": 60, "thickness_A": 16.6, "surface_cell": {"a": 5.53, "b": 7.81, "gamma": 90.0}}}, "values": {"surface_energy_J_per_m2": 1.25, "ionisation_energy_eV": 6.45, "electron_affinity_eV": 4.12, "ionisation_energy_hse06_eV": 7.16, "electron_affinity_hse06_eV": 3.75, "gap_at_face_eV": 2.32, "tensile_surface_stress_averaged_over_directions_N_per_m": -0.1, "outer_atoms_move_out_from_slab_middle_A": {"O": -0.28}}, "measured": ["Measured on SrTiO3 (perovskite, Pm-3m): electron affinity 4.1 eV (single crystal).", "Measured on SrTiO3 (Pm-3m): electron affinity 3.9 eV.", "Measured on SrTiO3 (cubic perovskite, Pm-3m): ionisation energy 7.5 eV ((001) face, photoelectron spectroscopy)."], "ground_state": {"method": "r²SCAN", "program": "dft", "energy_above_hull_meV_per_atom": 0, "magnetic_order": "none"}, "notes_on_the_results": {"notes": ["The surface stress isn't converged with thickness: a thinner slab gives -0.7 N/m."]}, "run_times": {"this_property": ["The learned potential PET-OMat, first guess at the structure, which DFT may not use (10 atoms): 12 s on 4 vCPUs (Intel Xeon).", "The learned potential PET-OMat, screening and relaxations of candidate slabs, 3 runs (at most 128 atoms): from 75 s (1 face) to 8.8 min (13 faces) on 16 vCPUs (AMD EPYC), summing to 12 min.", "r²SCAN relaxation in a fixed cell, 6 runs (cell with vacuum): from 21 s (40 atoms, 9 k-points, 7 steps) to 97 s (100 atoms, 6 k-points, 9 steps) on 16 vCPUs (AMD EPYC), summing to 4.2 min.", "r²SCAN single point, 7 runs (cell with vacuum): from 16 s (40 atoms, 12 k-points) to 72 s (100 atoms, 12 k-points) on 16 vCPUs (AMD EPYC), summing to 3.6 min.", "r²SCAN single point, 5 runs: from 8 s (10 atoms, 108 k-points) to 31 s (40 atoms, 6 k-points, cell with vacuum) on 4 vCPUs (AMD EPYC), summing to 97 s.", "r²SCAN single point with band energies, 3 runs (12 k-points, cell with vacuum): from 40 s (60 atoms, bands at 22 k-points) to 2.4 min (100 atoms, bands at 18 k-points) on 16 vCPUs (AMD EPYC), summing to 3.9 min.", "r²SCAN single point with band energies (10 atoms, 4×4×4 k-mesh, bands at 1 k-point): 6 s on 4 vCPUs (AMD EPYC).", "HSE06 single point (10 atoms, 4×4×4 k-mesh): 8 s on 16 vCPUs (AMD EPYC).", "HSE06 single point, 3 runs (6 k-points, cell with vacuum): from 5.3 min (40 atoms) to 35 min (60 atoms) on 16 vCPUs (AMD EPYC), summing to 46 min.", "Together these used 19 vCPU-hours.", "These runs were for 3 cuts of its faces together."]}}